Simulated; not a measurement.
{"formula": "Ag3MoO3F3", "space_group": "R3", "property": "Seebeck coefficient against doping and temperature", "of": {"carriers": "electrons"}, "method": {"name": "Boltzmann equation at a constant relaxation time, on r²SCAN's bands with spin–orbit coupling", "program": "The DFT code and BoltzTraP2 26.3.1", "known_error": "In our only tests with gaps over 1 eV in r²SCAN, on three oxides and TiCoSb, whose gaps reach 2.2 eV, it fell short of all 14 measured coefficients, typically by a third."}, "notes": ["BoltzTraP2 interpolated the bands from 258 k-points that symmetry leaves distinct, and misses further points near the edges by about 1 meV.", "Each mass is that of one parabolic band with as many electrons and the same conductivity or Seebeck coefficient.", "While one sign of carrier conducts, the coefficient depends on how the relaxation time changes with energy, and not on its length. The second set of values has scattering in proportion to the density of states, which in doped crystals missed measurements by more, nearly always falling short, and sometimes had the wrong sign.", "The highest power factor is sought among the dopings of 10¹⁷ to 10²¹ per cm³ that give the coefficient the carriers' own sign, and leave the Fermi level within 0.5 eV of the gap.", "Doping only moves the Fermi level in the static crystal's bands, which is crude at 10²¹ per cm³. Phonon drag and polarons are left out, and whether the crystal can be so doped or so heated isn't calculated.", "The remaining notes are on the crystal's structure and ground state.", "r²SCAN puts Cu's and Ag's filled d levels too high, so such a compound's gap is typically 0.8 to 1.5 eV too narrow, and can close."], "caution": "Some of these results are doubtful; see the notes after them.", "structure": {"cell": {"a": 5.918, "c": 13.725}, "sites": [["Ag", "3a", 0, 0, 0], ["Ag", "3a", 0, 0, 0.2258], ["Ag", "3a", 0, 0, 0.4858], ["Mo", "3a", 0, 0, 0.7522], ["O", "9b", 0.0285, 0.2842, 0.8062], ["F", "9b", 0.0928, 0.6929, 0.313]], "relaxed_in": "r²SCAN", "starting_structure": "a calculated one from the Open Quantum Materials Database"}, "values": {"net_doping_per_cm3": [1e+18, 1e+19, 1e+20, 1e+21], "seebeck_coefficient_microvolt_per_K": {"300 K": [-606, -408, -214, -50], "600 K": [-673, -475, -277, -90], "900 K": [-708, -510, -312, -118]}, "seebeck_coefficient_with_scattering_by_density_of_states_microvolt_per_K": {"300 K": [-569, -373, -188, -40], "600 K": [-651, -453, -257, -72], "900 K": [-686, -488, -290, -93]}, "seebeck_coefficient_by_axis_microvolt_per_K": {"a": {"300 K": [-607, -409, -215, -50], "600 K": [-674, -476, -278, -90], "900 K": [-708, -510, -312, -117]}, "c": {"300 K": [-543, -345, -153, -54], "600 K": [-634, -436, -244, -112], "900 K": [-706, -509, -315, -159]}}, "conductivity_over_relaxation_time_1e18_per_ohm_m_s": {"300 K": [0.025, 0.25, 2.4, 21], "600 K": [0.022, 0.22, 2.2, 20], "900 K": [0.02, 0.2, 2.0, 17]}, "conductivity_over_relaxation_time_by_axis_1e18_per_ohm_m_s": {"a": {"300 K": [0.036, 0.36, 3.6, 31], "600 K": [0.033, 0.33, 3.3, 29], "900 K": [0.03, 0.3, 2.9, 26]}, "c": {"300 K": [0.0015, 0.015, 0.12, 0.52], "600 K": [0.0009, 0.0089, 0.082, 0.58], "900 K": [0.00072, 0.0072, 0.07, 0.6]}}, "fermi_level_above_the_conduction_band_bottom_eV": {"300 K": [-0.12, -0.06, 0.01, 0.15], "600 K": [-0.29, -0.17, -0.04, 0.14], "900 K": [-0.48, -0.3, -0.12, 0.12]}, "conductivity_mass_in_electron_masses": {"300 K": [1.1, 1.1, 1.2, 1.3], "600 K": [1.3, 1.3, 1.3, 1.4], "900 K": [1.4, 1.4, 1.4, 1.6]}, "seebeck_mass_in_electron_masses": {"300 K": [2.4, 2.4, 2.3, 1.7], "600 K": [2.0, 2.0, 2.0, 1.6], "900 K": [1.8, 1.8, 1.7, 1.5]}, "highest_power_factor_over_relaxation_time_1e10_W_per_m_K2_s": {"300 K": 12, "600 K": 22, "900 K": 29}, "doping_at_that_power_factor_per_cm3": {"300 K": 2e+20, "600 K": 3e+20, "900 K": 5e+20}, "seebeck_coefficient_at_that_power_factor_microvolt_per_K": {"300 K": -164, "600 K": -174, "900 K": -181}, "gap_of_these_bands_eV": 2.05}, "ground_state": {"method": "r²SCAN", "program": "dft", "energy_above_hull_meV_per_atom": 0, "magnetic_order": "none"}, "notes_on_the_results": {"notes": ["The bands have a gap of 2.05 eV, against a gap of 2.13 eV without spin–orbit coupling.", "Within 0.3 eV of their bottom, the conduction bands have minima at a point near k = (0, 0, 0.61) (2 valleys). Here k is in the reciprocal axes of the conventional cell. Valleys with a barrier of under 15 meV between them count as one.", "The values without an axis are for grains of all orientations side by side. It can conduct under 5% as well along c as it does at best, so the coefficient there is of little use."]}, "run_times": {"this_property": ["r²SCAN+SOC single point with band energies, 2 runs (10 atoms, 4×4×4 k-mesh): 11 s (bands at 60 k-points) and 37 s (bands at 238 k-points) on 16 vCPUs (AMD EPYC).", "BoltzTraP2, band interpolation and Boltzmann transport (10 atoms, 26 bands, 258 irreducible k-points): 10 s on 4 vCPUs (AMD EPYC).", "BoltzTraP2, band interpolation and search for valleys (10 atoms, 26 bands, 258 irreducible k-points): 3 s on 4 vCPUs (AMD EPYC).", "Together these used 14 vCPU-minutes."]}}